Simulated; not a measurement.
{"formula": "Bi2Sn2Te5", "space_group": "P-3m1", "property": "electronic permittivity and Born charges", "method": {"name": "HSE06 perturbation theory, with the ions held, on the structure from r²SCAN+rVV10", "program": "dft", "known_error": "In our tests of HSE06 on 19 crystals without moments, the electronic permittivity was typically 2% from the measured one, and at worst 35% too low."}, "notes": ["The structure's stability wasn't tested in HSE06.", "The remaining notes are on the crystal's structure and ground state.", "Without spin–orbit coupling, the gap in r²SCAN+rVV10 of a compound of Pb, Bi or Po can be far wider than the real one, as it is in PbTe and Bi₂Te₃.", "With spin–orbit coupling a gap in r²SCAN+rVV10 is usually too narrow, so it needn't be nearer the real one than the gap without."], "caution": "Some of these results are doubtful; see the notes after them.", "structure": {"cell": {"a": 4.43, "c": 17.761}, "sites": [["Bi", "2c", 0, 0, 0.323], ["Sn", "2d", "1/3", "2/3", 0.1048], ["Te", "1a", 0, 0, 0], ["Te", "2d", "1/3", "2/3", 0.4179], ["Te", "2d", "1/3", "2/3", 0.7923]], "relaxed_in": "r²SCAN+rVV10", "starting_structure": "a calculated one from the Open Quantum Materials Database"}, "values": {"electronic_permittivity": null, "refractive_index": null, "principal_refractive_indices": null, "birefringence": null, "reflectance_below_the_gap": null, "electronic_polarisability_Å3_per_formula_unit": null, "electronic_permittivity_tensor": null, "born_charges_e": null}, "ground_state": {"method": "r²SCAN+rVV10", "program": "dft", "energy_above_hull_meV_per_atom": 3, "magnetic_order": "none"}, "notes_on_the_results": {"notes": ["The numbers that follow are only as calculated, and are too unsure to count as results. The response to a field didn't converge with the k-points of our usual mesh, and no finer one was run.", "Electronic permittivity ε∞, with the ions held: 29.69 in the plane of a and b and 20.29 along c, with a mean of 26.56. Well below the gap and above the vibrations, the mean gives a refractive index of 5.153, and the birefringence is 0.944, with the lower index for a field along c.", "Born charges in e, as means over directions: Bi +6.97 (principal values +4.00, +8.45 and +8.45), Sn +6.05 (principal values +4.43, +6.86 and +6.86), Te1 −6.03 (principal values −6.78, −6.78 and −4.52), Te2 −3.85 (principal values −5.16, −5.16 and −1.24), Te3 −6.15 (principal values −6.77, −6.77 and −4.93).", "Where the gap without exact exchange is narrow or closed, as it is here, HSE06's electronic permittivity can be far off.", "Spin–orbit coupling closes the gap in r²SCAN+rVV10, so these values, which leave it out, may be far off.", "The remaining notes are on the crystal's structure and ground state.", "Spin–orbit coupling takes the ground state's density of states at the Fermi level from 0.00 to 0.06 per eV per atom."]}, "run_times": {"this_property": ["HSE06 single point (9 atoms, 36 k-points): 14 s on 16 vCPUs (AMD EPYC).", "HSE06 DFPT permittivity and Born charges with their ground state (9 atoms, 36 k-points): 7.1 min on 32 vCPUs (AMD EPYC).", "Together these used 3.8 vCPU-hours."]}}